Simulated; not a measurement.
{"formula": "HfPt5Zn2", "space_group": "I4/mmm", "property": "optical response and colour of a metal", "method": {"name": "r²SCAN", "program": "dft", "known_error": "In our tests on 21 metals, its reflectance near 633 nm missed the measured one by 4 percentage points in the median, but by 19 to 28 in copper, TiN and AuAl₂, and in an earlier test by 38 in VN."}, "notes": ["The spectrum is that of independent particles, without local fields or spin–orbit coupling. The free electrons' damping isn't calculated, but taken as 0.1 eV. The transitions between bands are smeared by 0.1 eV, and their lifetimes, which would smooth peaks and dips, are left out.", "A reflectance is a flat surface's at normal incidence, and the colour is that of its mirror reflection in daylight. They and ε are means over polarisations. The film is free-standing and has that mean ε, and the sunlight is AM1.5G. The sphere is far smaller than the wavelength, and a value for a range is a mean over photon energy.", "The lowest plasmon is taken as the first energy at which ε₁ rises through zero with an ε₂ under 2, or under 5 if that zero is sharp. The strongest peak of energy loss can lie far higher. Over 8 eV ε₁ often grazes zero, so the plasmon can be many eV wide, and another zero could have counted. Its energy hasn't been tested against measurement."], "values": {"unscreened_plasma_energy_of_free_electrons_eV": 4.18, "least_unscreened_plasma_energy_over_polarisations_eV": 3.99, "polarisation_of_plasmon_and_onset": "along c", "lowest_plasmon_eV": 13.21, "interband_onset_eV": null, "reflectance_percent": {"450 nm": 59, "550 nm": 52, "633 nm": 50, "650 nm": 50}, "permittivity_at_633_nm": {"ε1": 13, "ε2": 21}, "interband_ε2": {"0.5 eV": 23, "0.75 eV": 31, "1 eV": 29, "1.25 eV": 21, "1.5 eV": 17, "2 eV": 21, "3 eV": 26, "5 eV": 8.6}, "colour_CIELAB": {"L*": 77, "a*": 1, "b*": -7, "C*": 7}, "sunlight_absorbed_by_an_opaque_piece_percent": 46, "daylight_through_a_10_nm_film_percent": 17, "width_of_hyperbolic_range_eV": 0.0, "absorption_of_a_small_sphere_in_water_um2_per_um3": {"400 to 700 nm": 7.9, "700 to 1350 nm": 4.9}, "mean_interband_ε2_from_800_to_2500_nm": 25}, "structure": {"cell": {"a": 4.027, "c": 14.951}, "sites": [["Hf", "2a", 0, 0, 0], ["Pt", "2b", 0, 0, 0.5], ["Pt", "8g", 0, 0.5, 0.1337], ["Zn", "4e", 0, 0, 0.2534]], "relaxed_in": "r²SCAN", "starting_structure": "a calculated one, made by putting other elements into a structure from the Materials Project or the Crystallography Open Database and relaxing it with the learned potential PET-OMat"}, "ground_state": {"method": "r²SCAN", "program": "dft", "energy_above_hull_meV_per_atom": 32, "magnetic_order": "none"}, "notes_on_the_results": {"notes": ["The free electrons' plasma energy is 4.18 eV (4.0 across c and 4.5 along c). The plasmon is given for light polarised along c, where the crystal conducts best. That polarisation's ε₁ first rises through zero at 0.65 eV, but with an ε₂ of 43 that is too damped to count as a plasmon. The lowest zero that is sharp, or has little loss, is the plasmon at 13.21 eV.", "Up to 8 eV, the mean ε₂ of the transitions between bands has local peaks of 31 at 0.8 eV and 29 at 2.6 eV. For light polarised along c, the ε₂ of the transitions between bands is already over 1 at 0.3 eV, the lowest energy that is looked at, so no onset is given. A clear window, in which it stays under 1 just above the plasmon, is looked for only where the plasmon lies under 5 eV.", "At 633 nm, depending on the polarisation, it reflects 48% across c and 53% along c, a contrast of 5 points.", "Between 0.5 and 5 eV, a small sphere of it in water absorbs with its most prominent peak at 1.29 eV, where its cross-section for each volume is 6.0 μm² per μm³ and ε is 5.6 + 15i for the polarisation that absorbs most. By 5 eV that cross-section has risen further, to 61. The sphere's plasmon needs ε₁ near −3.5 and a small ε₂.", "From 2.51 eV to 3.08 eV, ε₁ is negative for one polarisation and positive for another, and that is the widest of several such stretches. But to count as hyperbolic it has to be larger in size than ε₂ in both, and no such range is 0.05 eV wide. Within that stretch it comes nearest at 2.71 eV, where ε is 11 + 28i across c and −13 + 30i along c."]}, "run_times": {"this_property": ["r²SCAN single point with independent-particle optics (8 atoms, 512 k-points, 139 bands, k·p interpolation between the k-points): 2.2 min on 4 vCPUs (AMD EPYC)."]}}